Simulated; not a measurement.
{"formula": "IrSbS", "space_group": "Pca2_1", "property": "band gap under pressure", "method": {"name": "r²SCAN, from cells of slightly less and more volume with the shape and atoms relaxed, at 0 K", "program": "dft", "known_error": "In our tests of r²SCAN on nine mostly stiff crystals without moments, the gap's dE/d ln V was on average 1.0 eV from the measured one and its dE/dP 7 meV per GPa, though a soft crystal's error per GPa can be many times that."}, "notes": ["The slopes leave out spin–orbit coupling, which can change them.", "The remaining notes are on the crystal's structure and ground state.", "The gap in r²SCAN is typically 20 to 30% too narrow, by our tests."], "caution": "Some of these results are doubtful; see the notes after them.", "structure": {"cell": {"a": 6.079, "b": 6.066, "c": 6.079}, "sites": [["Ir", "4a", 0.0093, 0.2347, 0], ["Sb", "4a", 0.1194, 0.6344, 0.1166], ["S", "4a", 0.118, 0.1266, 0.3795]], "relaxed_in": "r²SCAN", "starting_structure": "a calculated one from the Materials Project"}, "values": {"gap_slope_with_pressure_meV_per_GPa": -11.7, "gap_slope_with_log_volume_eV": 1.79, "least_direct_gap_slope_with_log_volume_eV": 0.84, "hydrostatic_bulk_modulus_GPa": 153}, "ground_state": {"method": "r²SCAN", "program": "dft", "energy_above_hull_meV_per_atom": 0, "band_gap_eV": 1.3, "band_gap_with_spin_orbit_eV": 1.27, "magnetic_order": "none"}, "notes_on_the_results": {"notes": ["With 2% less and more volume (steps of 0.02 in ln V), and the shape and atoms relaxed, the pressure changes by +3.22 and −2.90 GPa, which is a bulk modulus of 153 GPa. Each 1% of volume changes a by 0.34%, b by 0.32% and c by 0.34%.", "The r²SCAN gap changes by −39 meV when squeezed and by +33 meV when stretched, so dE/d ln V is 1.79 eV and dE/dP is −11.7 meV per GPa.", "The least direct gap changes by −19 meV when squeezed and by +14 meV when stretched, so its dE/d ln V is 0.84 eV and its dE/dP is −5.5 meV per GPa.", "A slope of under 1 eV in the volume is within the method's error, so even its sign is unsure."]}, "run_times": {"this_property": ["r²SCAN relaxation in a fixed cell, 6 runs (12 atoms, 200 k-points): from 13 s (1 step) to 25 s (5 steps) on 16 vCPUs (AMD EPYC), summing to 2.0 min.", "r²SCAN single point with band energies, 3 runs (12 atoms, bands at 44 k-points): from 23 s (36 k-points) to 26 s (54 k-points) on 4 vCPUs (AMD EPYC), summing to 74 s.", "Together these used 37 vCPU-minutes."]}}